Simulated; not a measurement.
{"formula": "Ni2RuIrAl4", "space_group": "R-3m", "property": "plasma frequency and Fermi velocity", "method": {"name": "r²SCAN", "program": "The DFT code and BoltzTraP2 26.3.1", "known_error": "In our tests on 28 metals, its plasma frequencies missed the measured ones by 13% in the median and were mostly too high, most of all in the magnets Fe and FeSn, at 1.7 and 2.6 times the measured."}, "notes": ["BoltzTraP2 interpolated the bands from 512 irreducible k-points. The sums over the Fermi surface are at 300 K, without spin–orbit coupling. The plasma frequency is Drude's, unscreened. All electrons are taken to have one mean free path λ, which isn't calculated. Correlations that make electrons heavier are left out.", "These are the figures of the magnetic order that is given, and can change much with that order."], "caution": "The crystal's structure or ground state is in some doubt; see the notes after the results.", "values": {"plasma_frequency_eV": 5.39, "rms_fermi_velocity_1e5_m_per_s": 5.56, "resistivity_times_mean_free_path_1e-16_ohm_m2": 11.0, "lowest_plasma_frequency_eV": 5.17, "highest_plasma_frequency_eV": 5.5, "resistivity_times_mean_free_path_along_best_axis_1e-16_ohm_m2": 10.6, "resistivity_times_mean_free_path_along_worst_axis_1e-16_ohm_m2": 11.7, "spin_polarisation_of_current_percent": 31}, "structure": {"cell": {"a": 4.151, "c": 20.357}, "sites": [["Ni", "6c", 0, 0, 0.2498], ["Ru", "3a", 0, 0, 0], ["Ir", "3b", 0, 0, 0.5], ["Al", "6c", 0, 0, 0.124], ["Al", "6c", 0, 0, 0.3742]], "relaxed_in": "r²SCAN", "starting_structure": "a calculated one from the Alexandria database"}, "ground_state": {"method": "r²SCAN", "program": "dft", "energy_above_hull_meV_per_atom": 58, "magnetic_order": "ferromagnetic", "kind_of_order_is_decided_in_this_method": false}, "notes_on_the_results": {"notes": ["The plasma frequency is 5.50 eV in the ab plane and 5.17 along c, with a root mean square of 5.39.", "The resistivity times λ is 10.6 × 10⁻¹⁶ Ω m² in the ab plane and 11.7 along c, with a harmonic mean of 11.0.", "The mean plasma frequency is 4.35 eV for the majority spin and 3.18 eV for the minority spin, which add in squares. In these sums the two spins have 0.20 and 0.25 states per eV and atom, with root-mean-square velocities of 6.73 and 4.41 × 10⁵ m/s. With one relaxation time, the current's spin polarisation is 31%, in favour of the majority spin.", "The remaining notes are on the crystal's structure and ground state.", "The magnetic order is undecided, since the lowest states are too close to rank with confidence. DFT often gives a metal weak moments that the real one lacks, so this one's may not be real."]}, "run_times": {"this_property": ["r²SCAN single point with band energies, 5 runs (8 atoms, 864 k-points, spin-polarised): from 10 s (bands at 213 k-points) to 20 s (bands at 320 k-points) on 16 vCPUs (AMD EPYC), summing to 74 s.", "BoltzTraP2, band interpolation and Boltzmann transport, 3 runs (8 atoms, 10 bands): from 18 s (98 irreducible k-points) to 20 s (213 irreducible k-points) on 4 vCPUs (AMD EPYC), summing to 56 s.", "Together these used 23 vCPU-minutes."]}}